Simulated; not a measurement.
{"formula": "LaRu4P12", "space_group": "Im-3", "property": "the elastic constants, and the bulk, shear and Young's moduli", "method": {"name": "small strains, starting from the crystal as relaxed in BEEF-vdW", "program": "VASP 6.6.1", "run_in": "BEEF-vdW", "as_run": ["VASP strained the relaxed crystal, in BEEF-vdW."], "in_general": "The cell is strained slightly along each independent direction, its atoms are relaxed, and the elastic constants are read from the stresses, in the ground state's own method and magnetic order. The moduli are Hill's means for a dense polycrystal at 0 K. They say how a perfect crystal gives at first, and nothing of when it yields or breaks. Our DFT code, VASP or ABINIT gives the forces and stresses, and our own scripts fit the constants to them. Outside our DFT code they also relax the atoms, and they correct VASP's stress for its cutoff."}, "notes": ["VASP strained the relaxed crystal, in BEEF-vdW."], "values": {"bulk_modulus_in_GPa": 156, "shear_modulus_in_GPa": 99, "Young's_modulus_in_GPa": 245}, "structure": {"cell": {"a": 8.12}, "sites": [["La", "2a", 0, 0, 0], ["Ru", "8c", 0.25, 0.25, 0.25], ["P", "24g", 0, 0.1432, 0.3586]], "relaxed_in": "BEEF-vdW", "starting_structure": "a calculated one from the Materials Project"}, "notes_on_the_results": {"notes": ["Elastic constants in GPa (atoms relaxed under strains of about 2%): C₁₁ = 282, C₁₂ = 92.5, C₄₄ = 102.", "A polycrystal, by Hill's mean: bulk modulus 156 GPa, shear modulus 98.9 GPa, Young's modulus 245 GPa, Poisson's ratio 0.24."]}, "run_times": {"this_calculation": ["The learned potential PET-OMat, finite-difference Hessian to precondition DFT's relaxation, 2 runs (17 atoms): 14 s each on 4 vCPUs (AMD EPYC).", "VASP, BEEF-vdW relaxation in a fixed cell for the elastic constants, 2 runs (17 atoms, 8×8×8 k-mesh, 3 steps): 14 to 18 min each on 32 vCPUs.", "Together these used 17 vCPU-hours."]}}